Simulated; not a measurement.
{"formula": "PtSn3S8", "space_group": "R-3m", "property": "quasiparticle band gap", "method": {"name": "G₀W₀ from r²SCAN, without phonons or spin–orbit coupling, but for the values that name the coupling", "program": "dft", "known_error": "In our tests on nine compounds of Fe, Co, Ni, Ru or Pt without moments, whose gaps are under 3 eV, G₀W₀ from r²SCAN missed the measured gap by 0.25 eV on average, and was usually too wide."}, "notes": ["For the gap with spin–orbit coupling, each band edge is moved as the coupling moves it in r²SCAN.", "The DFT code gives the quasiparticle levels, and our own scripts extrapolate them in plane waves and k-points and interpolate them onto a denser mesh of k-points.", "Coordinates of k are in the reciprocal axes of the conventional cell."], "structure": {"cell": {"a": 7.252, "c": 17.768}, "sites": [["Pt", "3a", 0, 0, 0], ["Sn", "9e", 0.5, 0, 0], ["S", "6c", 0, 0, 0.2502], ["S", "18h", 0.1565, 0.8435, 0.0778]], "relaxed_in": "r²SCAN+rVV10", "starting_structure": "a calculated one from the Alexandria database"}, "values": {"band_gap_eV": 2.07, "gap_type": "indirect", "valence_top_at": "Γ", "conduction_bottom_at": "zone-boundary point k = (0, 0.5, 1)", "least_direct_gap_eV": 2.18, "least_direct_gap_at": "Γ", "numerical_error_eV": 0.05, "quasiparticle_weight_at_valence_top": 0.76, "quasiparticle_weight_at_conduction_bottom": 0.77, "gap_between_the_same_states_in_r²SCAN_eV": 1.17, "gap_between_the_same_states_with_bare_exchange_eV": 7.3, "band_gap_with_spin_orbit_eV": 2.11, "gap_type_with_spin_orbit": "indirect, but nearly direct", "least_direct_gap_with_spin_orbit_eV": 2.15}, "ground_state": {"method": "r²SCAN+rVV10", "program": "dft", "energy_above_hull_meV_per_atom": 15, "band_gap_eV": 1.14, "band_gap_with_spin_orbit_eV": 1.18, "magnetic_order": "none"}, "notes_on_the_results": {"notes": ["G₀W₀ starts from r²SCAN without rVV10, whose gap on this structure is 1.17 eV.", "On 64 k-points, with the screening and the empty bands cut off at 100 eV, G₀W₀'s gap is an unconverged 2.06 eV. Extrapolating the mesh, from 16 and 64 points, changes that by 0.00 eV. Extrapolating the basis, by runs with harder PAW files and cutoffs of up to 260 eV on a coarser mesh, and by a remainder that is fitted to higher cutoffs in small cells, changes it by 0.00 eV. The numerical error is about ±0.05 eV, mostly from the basis."]}, "run_times": {"this_property": ["G₀W₀@r²SCAN quasiparticle energies with their ground state, 4 runs (12 atoms): from 11 s (4 k-points, 667 bands, 100 eV screening cutoff) to 39 s (4 k-points, 1,364 bands, 165 eV screening cutoff) on 4 vCPUs (Intel Xeon), summing to 94 s.", "G₀W₀@r²SCAN quasiparticle energies with their ground state, 2 runs (12 atoms): 44 s (4 k-points, 2,634 bands, 260 eV screening cutoff) and 60 s (4×4×4 k-mesh, 667 bands, 100 eV screening cutoff) on 16 vCPUs (Intel Xeon).", "r²SCAN+rVV10 single point with band energies (12 atoms, 50 k-points, bands at 9 k-points): 10 s on 4 vCPUs (Intel Xeon).", "r²SCAN single point, 2 runs (12 atoms): 8 s (50 k-points) and 9 s (5×5×5 k-mesh) on 4 vCPUs (AMD EPYC).", "r²SCAN single point with band energies, 2 runs (12 atoms, 50 k-points): 8 s (bands at 8 k-points) and 13 s (bands at 33 k-points) on 4 vCPUs (AMD EPYC).", "r²SCAN+SOC single point with band energies (12 atoms, 50 k-points, with a search for the band edges over many further k-points): 10 s on 16 vCPUs (AMD EPYC).", "Together these used 40 vCPU-minutes."]}}